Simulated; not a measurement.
{"formula": "Ti5Sn3N", "space_group": "P6_3/mcm", "property": "optical response and colour of a metal", "method": {"name": "r²SCAN", "program": "dft", "known_error": "In our tests on 21 metals, its reflectance near 633 nm missed the measured one by 4 percentage points in the median, but by 19 to 28 in copper, TiN and AuAl₂, and in an earlier test by 38 in VN."}, "notes": ["The spectrum is that of independent particles, without local fields or spin–orbit coupling. The free electrons' damping isn't calculated, but taken as 0.1 eV. The transitions between bands are smeared by 0.1 eV, and their lifetimes, which would smooth peaks and dips, are left out.", "A reflectance is a flat surface's at normal incidence, and the colour is that of its mirror reflection in daylight. They and ε are means over polarisations. The film is free-standing and has that mean ε, and the sunlight is AM1.5G. The sphere is far smaller than the wavelength, and a value for a range is a mean over photon energy.", "The lowest plasmon is taken as the first energy at which ε₁ rises through zero with an ε₂ under 2, or under 5 if that zero is sharp. The strongest peak of energy loss can lie far higher. Over 8 eV ε₁ often grazes zero, so the plasmon can be many eV wide, and another zero could have counted. Its energy hasn't been tested against measurement."], "caution": "The crystal's structure or ground state is in some doubt; see the notes after the results.", "structure": {"cell": {"a": 8.016, "c": 5.411}, "sites": [["Ti", "4d", "1/3", "2/3", 0], ["Ti", "6g", 0.2103, 0, 0.25], ["Sn", "6g", 0.5946, 0, 0.25], ["N", "2b", 0, 0, 0]], "relaxed_in": "r²SCAN", "starting_structure": "a guess, made by putting other elements into a known structure and scaling its cell"}, "values": {"unscreened_plasma_energy_of_free_electrons_eV": 2.27, "least_unscreened_plasma_energy_over_polarisations_eV": 1.91, "polarisation_of_plasmon_and_onset": "along c", "lowest_plasmon_eV": 15.71, "interband_onset_eV": null, "reflectance_percent": {"450 nm": 49, "550 nm": 47, "633 nm": 48, "650 nm": 49}, "permittivity_at_633_nm": {"ε1": 2.9, "ε2": 19}, "interband_ε2": {"0.5 eV": 49, "0.75 eV": 29, "1 eV": 30, "1.25 eV": 29, "1.5 eV": 22, "2 eV": 18, "3 eV": 13, "5 eV": 10}, "colour_CIELAB": {"L*": 75, "a*": -1, "b*": -1, "C*": 1}, "sunlight_absorbed_by_an_opaque_piece_percent": 48, "daylight_through_a_10_nm_film_percent": 26, "width_of_hyperbolic_range_eV": 0.0, "absorption_of_a_small_sphere_in_water_um2_per_um3": {"400 to 700 nm": 14, "700 to 1350 nm": 5.3}, "mean_interband_ε2_from_800_to_2500_nm": 30}, "ground_state": {"method": "r²SCAN", "program": "dft", "energy_above_hull_meV_per_atom": 23, "magnetic_order": "none", "kind_of_order_is_decided_in_this_method": false}, "notes_on_the_results": {"notes": ["The free electrons' plasma energy is 2.27 eV (1.9 across c and 2.8 along c). The plasmon is given for light polarised along c, where the crystal conducts best. That polarisation's ε₁ first rises through zero at 0.76 eV, but with an ε₂ of 31 that is too damped to count as a plasmon. The lowest zero that is sharp, or has little loss, is the plasmon at 15.71 eV.", "Up to 8 eV, the mean ε₂ of the transitions between bands has local peaks of 12 at 4.6 eV and 13 at 6.3 eV. For light polarised along c, the ε₂ of the transitions between bands is already over 1 at 0.3 eV, the lowest energy that is looked at, so no onset is given. A clear window, in which it stays under 1 just above the plasmon, is looked for only where the plasmon lies under 5 eV.", "At 633 nm, by axis, ε is 4.9 + 14i across c and −1.2 + 29i along c. Depending on the polarisation, it reflects 43% across c and 60% along c, a contrast of 18 points by the unrounded values.", "The absorption of a small sphere of it in water has no strong, clear peak between 0.5 and 5 eV, but rises to 47 μm² per μm³ by 5 eV. The sphere's plasmon needs ε₁ near −3.5 and a small ε₂.", "From 2.34 eV to 2.91 eV, ε₁ is negative for one polarisation and positive for another, and that is the widest of several such stretches. But to count as hyperbolic it has to be larger in size than ε₂ in both, and no such range is 0.05 eV wide. Within that stretch it comes nearest at 2.61 eV, where ε is 4.7 + 18i across c and −4.0 + 16i along c.", "The remaining notes are on the crystal's structure and ground state.", "The magnetic order is undecided, since the lowest states are too close to rank with confidence."]}, "run_times": {"this_property": ["r²SCAN single point with independent-particle optics (18 atoms, 288 k-points, 249 bands, k·p interpolation between the k-points): 6.6 min on 4 vCPUs (Intel Xeon)."]}}